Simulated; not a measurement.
{"formula": "Ce2PoO2", "space_group": "I4/mmm", "property": "Bader charges", "method": {"name": "r²SCAN, with Bader's analysis of the density", "program": "our DFT code", "known_error": "In our tests on over 100 crystals, our DFT code's and VASP's mean charges of an element differed by 0.01 e in the median, and by about 0.3 e at most, in perchlorates, where our DFT code's match a calculation with all the electrons."}, "notes": ["A Bader charge is not an oxidation state: in a salt it's usually smaller, and in an alloy it also counts how the atoms share the space.", "Our own script averages the atoms' charges, and gives any maximum of the density on a bond between two like atoms of a non-metal or metalloid to those atoms.", "The values leave out spin–orbit coupling.", "The remaining notes are on the crystal's structure and ground state.", "One compound that might be among its lowest competing phases, Ce₅Po₃ (structure by analogy, space group Pnma, with 32 atoms in its primitive cell), went uncalculated, so the energy above the hull may be too low.", "Rough estimates, from structures that learned potentials relaxed, put some other structures of this formula higher, and DFT didn't calculate them.", "Nearly all the compounds of Po from which the hull is built are copies of like elements' compounds, so a missing competing phase is likelier than usual.", "r²SCAN leaves the 4f electron of trivalent Ce at the Fermi level, which can make an insulator a metal. A partly filled 4f shell has several states in r²SCAN, and a calculation can end in one that is up to 0.1 eV per atom above the lowest.", "Beside the open 4f shell of trivalent Ce, Eu or Yb, the gap in r²SCAN usually opens at the 4f levels, and was 4 to 8 times too narrow in our tests on five oxides.", "r²SCAN can choose the wrong magnetic order, or give one to a crystal that really has none."], "caution": "The crystal's structure or ground state is in some doubt; see the notes after the results.", "values": {"mean_charges_e": {"Ce": 1.96, "Po": -1.24, "O": -1.34}, "mean_basin_volumes_Å3": {"Ce": 19.9, "Po": 44.6, "O": 13.6}}, "structure": {"cell": {"a": 4.119, "c": 13.153}, "sites": [["Ce", "4e", 0, 0, 0.3387], ["Po", "2a", 0, 0, 0], ["O", "4d", 0, 0.5, 0.25]], "relaxed_in": "r²SCAN", "starting_structure": "a guess, made by putting other elements into another crystal's structure, with its cell estimated from like compounds, by learned potentials and a fit to DFT's volumes"}, "ground_state": {"method": "r²SCAN", "program": "our DFT code", "energy_above_hull_meV_per_atom": 0, "magnetic_order": "ferromagnetic", "kind_of_order_is_decided_in_this_method": false}, "notes_on_the_results": {"notes": ["The remaining notes are on the crystal's structure and ground state.", "A distortion to a lower symmetry strains the crystal by up to 0.5% and shifts atoms by up to 0.03 Å, which is averaged out in the structure that is given."]}, "run_times": {"this_property": ["Our DFT code, r²SCAN single point with Bader charges (10 atoms, 200 k-points, spin-polarised): 1.8 min on 16 vCPUs (Intel Xeon)."]}}